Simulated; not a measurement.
{"formula": "C19H15N3O2", "space_group": "P-1", "property": "relaxed structure and formation energy", "method": {"name": "r²SCAN+rVV10", "program": "dft", "known_error": "On molecular and organic crystals with hydrogen in our tests, none with a Hubbard U, it put 14 formation energies 0.1 eV per atom below their measured enthalpies, and made volumes 5% too small, on average. Its competing phases and elements may have used any of our builds. Put on one zero, their energies agreed within 0.13 meV per atom in nine of ten, but about one magnetic run in fifty ended in another state."}, "notes": ["The hull is built from a list of measured and predicted phases of these elements, in the same method. Most of those were relaxed by a learned potential and then loosely by DFT, which in a few left the potential's cell as it was.", "The formation energy leaves out zero-point energy, which matters with so much hydrogen.", "The cohesive energy is relative to free atoms, and not to free molecules.", "An organic compound can lie far above the hull and still keep, since its bonds change only over high barriers.", "The groups are judged by their atoms' distances, and leave out bonds to metals.", "A label such as C1 counts that element's sites, in the structure's order.", "The formation energy is relative to graphite, H₂ molecules, O₂ molecules and N₂ molecules.", "Our list of phases has no other structure of this formula, so none was compared.", "In a crystal of molecules, the gap in r²SCAN+rVV10 was typically 35 to 45% narrower than by G₀W₀ in our tests."], "structure": {"cell": {"a": 8.166, "b": 9.452, "c": 11.195, "alpha": 65.54, "beta": 70.61, "gamma": 88.51}, "sites": [["C", "2i", 0.0313, 0.2239, 0.0139], ["C", "2i", 0.1218, 0.4039, 0.2285], ["C", "2i", 0.1794, 0.8713, 0.369], ["C", "2i", 0.1847, 0.74, 0.3459], ["C", "2i", 0.2258, 1.0088, 0.5013], ["C", "2i", 0.2302, 0.875, 0.4777], ["C", "2i", 0.2439, 0.6058, 0.4299], ["C", "2i", 0.2711, 0.1509, 0.6302], ["C", "2i", 0.278, 0.0144, 0.6059], ["C", "2i", 0.2884, 0.7381, 0.5642], ["C", "2i", 0.2949, 0.6049, 0.5349], ["C", "2i", 0.3224, 0.1553, 0.7331], ["C", "2i", 0.3185, 0.3524, 0.9318], ["C", "2i", 0.3398, 0.8798, 0.6918], ["C", "2i", 0.3409, 0.7431, 0.6702], ["C", "2i", 0.3824, 0.023, 0.8182], ["C", "2i", 0.3906, 0.8892, 0.7984], ["C", "2i", 0.3919, 0.6004, 0.7647], ["C", "2i", 0.4117, 0.5283, 0.1453], ["H", "2i", 0.0335, 0.6882, 0.9548], ["H", "2i", 0.0084, 0.4357, 0.1974], ["H", "2i", 0.0345, 0.8931, 0.911], ["H", "2i", 0.0332, 0.2476, 0.9095], ["H", "2i", 0.0902, 0.3839, 0.3374], ["H", "2i", 0.1382, 0.9763, 0.3037], ["H", "2i", 0.1668, 0.2996, 0.216], ["H", "2i", 0.1471, 0.7385, 0.2621], ["H", "2i", 0.1831, 0.1122, 0.4355], ["H", "2i", 0.2247, 0.2514, 0.5643], ["H", "2i", 0.2511, 0.5027, 0.4098], ["H", "2i", 0.3184, 0.261, 0.7489], ["H", "2i", 0.3427, 0.5018, 0.5956], ["H", "2i", 0.4224, 0.0279, 0.8998], ["H", "2i", 0.4369, 0.7904, 0.8654], ["O", "2i", 0.2064, 0.223, 0.0165], ["O", "2i", 0.2537, 0.5377, 0.1362], ["N", "2i", 0.267, 0.4772, 0.8468], ["N", "2i", 0.4441, 0.396, 0.2368], ["N", "2i", 0.4764, 0.3421, 0.9415]], "relaxed_in": "r²SCAN+rVV10", "before_relaxation": {"source": "a measured one from the Crystallography Open Database", "space_group": "P-1", "cell": {"a": 8.217, "b": 9.622, "c": 11.572, "alpha": 65.81, "beta": 72.71, "gamma": 89.5}, "sites": [["C", "2i", 0.0419, 0.2322, 0.011], ["C", "2i", 0.1214, 0.4011, 0.2343], ["C", "2i", 0.1871, 0.8621, 0.3754], ["C", "2i", 0.1916, 0.7343, 0.3548], ["C", "2i", 0.2335, 0.9992, 0.5041], ["C", "2i", 0.2371, 0.8684, 0.4815], ["C", "2i", 0.2477, 0.6033, 0.4375], ["C", "2i", 0.2767, 0.14, 0.6309], ["C", "2i", 0.2818, 0.0057, 0.6073], ["C", "2i", 0.2924, 0.7347, 0.5668], ["C", "2i", 0.2972, 0.6033, 0.5392], ["C", "2i", 0.3228, 0.1432, 0.7322], ["C", "2i", 0.3264, 0.3615, 0.927], ["C", "2i", 0.3385, 0.8737, 0.6933], ["C", "2i", 0.3416, 0.7399, 0.6713], ["C", "2i", 0.3773, 0.0137, 0.8174], ["C", "2i", 0.3854, 0.8831, 0.7992], ["C", "2i", 0.3937, 0.6001, 0.7639], ["C", "2i", 0.4077, 0.5224, 0.1511], ["H", "2i", 0.0091, 0.6874, 0.9679], ["H", "2i", 0.0134, 0.4221, 0.219], ["H", "2i", 0.0224, 0.8654, 0.9236], ["H", "2i", 0.0406, 0.2475, 0.924], ["H", "2i", 0.1098, 0.3817, 0.3248], ["H", "2i", 0.1507, 0.9482, 0.3195], ["H", "2i", 0.1557, 0.3125, 0.2195], ["H", "2i", 0.1575, 0.7323, 0.2856], ["H", "2i", 0.1976, 0.0857, 0.4483], ["H", "2i", 0.2409, 0.2269, 0.5754], ["H", "2i", 0.2509, 0.5156, 0.4222], ["H", "2i", 0.3185, 0.2321, 0.7459], ["H", "2i", 0.335, 0.5158, 0.592], ["H", "2i", 0.4082, 0.0176, 0.8871], ["H", "2i", 0.422, 0.7986, 0.8566], ["O", "2i", 0.2164, 0.2349, 0.012], ["O", "2i", 0.2493, 0.531, 0.1438], ["N", "2i", 0.2716, 0.4807, 0.8456], ["N", "2i", 0.4415, 0.3953, 0.2405], ["N", "2i", 0.4833, 0.3519, 0.9355]]}}, "values": {"formation_energy_eV_per_atom": -0.084, "energy_above_hull_meV_per_atom": 212, "cohesive_energy_eV_per_atom": 5.25, "band_gap_eV": 2.06, "gap_is_direct": false, "least_direct_gap_eV": 2.12, "density_g_per_cm3": 1.43, "volume_Å3_per_atom": 9.43, "magnetic_order": "none", "covalent_groups_of_non_metals_per_formula_unit": {"C19H15N3O2": 1}, "dimensions_of_bonding": 0, "is_polar": false, "nearest_neighbours_Å": {"C–H": 1.08, "C–O": 1.32, "C–N": 1.33, "C–C": 1.37}, "neighbours": {"C1 and C2": "3 H at 1.09 Å and 1 O at 1.44 Å", "C3, C4, C5, C7, C8, C11, C12, C16 and C17": "1 H at 1.08 to 1.09 Å and 2 C at 1.37 to 1.42 Å (C–C–C 120 to 122°)", "C6, C9, C10, C14 and C15": "3 C at 1.39 to 1.48 Å", "C13 and C19": "1 O at 1.32 to 1.33 Å and 2 N at 1.33 to 1.34 Å", "C18": "2 N at 1.33 and 1.34 Å (125° apart) and 1 C at 1.48 Å", "H1, H2, H3, H4, H5, H6, H7, H8, H9, H10, H11, H12, H13, H14 and H15": "1 C at 1.08 to 1.09 Å", "O1 and O2": "2 C at 1.32 to 1.44 Å (118° apart)", "N1, N2 and N3": "2 C at 1.33 to 1.34 Å (114° apart)"}, "lowest_mixture_of_other_formulas": [{"formula": "C", "share_of_atoms": 0.474}, {"formula": "NH3·H2O", "space_group": "Pbca", "share_of_atoms": 0.359, "formation_energy_eV_per_atom": -0.675}, {"formula": "NH3", "space_group": "P2_13", "share_of_atoms": 0.103, "formation_energy_eV_per_atom": -0.365, "structure_is_from": "the Materials Project"}, {"formula": "CH4", "space_group": "I-43m", "share_of_atoms": 0.064, "formation_energy_eV_per_atom": -0.258, "structure_is_from": "the Materials Project"}], "energy_above_that_mixture_meV_per_atom": 212}, "measured": ["Measured at an unlisted temperature: a = 8.217 Å, b = 9.622 Å, c = 11.572 Å, α = 65.81°, β = 72.71° and γ = 89.50° (Xu et al., RSC Adv., 2015; COD 7220688). The relaxed volume is 6.9% smaller. In the measured cell, the relaxed fractional coordinates put every atom but H within 0.13 Å of its measured place, and every H within 0.30 Å. A measured place of H is often rough, above all where it was found with X-rays, which hardly see H and put it too near the atom that it is bonded to."], "notes_on_the_results": {"notes": ["DFT reaches this structure both by itself and after a learned potential has taken the relaxation's first steps. No distortion of lower symmetry was looked for, except any that an order of spins or orbitals brings, so the crystal may be unstable against one.", "Its volume ends 7% smaller than in the measured structure from which it began. The calculation leaves out thermal and zero-point expansion.", "The strongest bonds, judged by their lengths, form separate C₁₉H₁₅O₂N₃ groups, and the shortest contact between those is H–H at 2.17 Å. Between atoms other than H it is C–C at 3.30 Å.", "No moments survive from a start with parallel spins.", "The band gap is indirect, from the zone-boundary point k = (0.5, 0.5, 0.5) to the zone-boundary point k = (0, 0.5, 0.5). The least direct gap lies at the zone-boundary point k = (0, 0.5, 0.5). Here k is in the reciprocal axes of the conventional cell."]}, "run_times": {"relaxation_and_ground_state": ["The learned potential PET-MAD, first guess at the structure, which DFT may not use (78 atoms): 76 s on 4 vCPUs (AMD EPYC).", "r²SCAN+rVV10 single point, 2 runs (78 atoms, 12 k-points, spin-polarised): 20 to 35 s each on 16 vCPUs (Intel Xeon).", "r²SCAN+rVV10 relaxation, 5 runs (78 atoms): from 19 s (18 k-points, 2 steps) to 73 s (12 k-points, 14 steps) on 16 vCPUs (Intel Xeon), summing to 3.5 min.", "r²SCAN+rVV10 single point with band energies, 2 runs (78 atoms, 18 k-points): 36 s (bands at 29 k-points) and 54 s (bands at 76 k-points) on 16 vCPUs (Intel Xeon).", "Together these used 1.7 vCPU-hours."]}}